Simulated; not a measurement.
{"formula": "Na2Ti(BO3)2", "space_group": "C2/m", "property": "refractive index and optical absorption", "method": {"name": "r²SCAN by independent particles, moved to HSE06's gap, without excitons, local fields, phonons or spin–orbit coupling", "program": "dft", "known_error": "In our tests on 54 crystals with direct gaps over 1.2 eV, it missed the refractive index measured below the gap by 3% on average, while Abbe numbers were about a quarter too high, and absorption near the edge was often only half the measured."}, "notes": ["The onsets share the error of HSE06's gap. In our tests on 35 oxides of early transition metals to which it gave over 4 eV, HSE06's gap was always wider than the measured one, mostly an edge of absorption, by 1.0 eV on average.", "The remaining notes are on the crystal's structure and ground state.", "The gap in r²SCAN is typically 20 to 30% too narrow, by our tests."], "structure": {"cell": {"a": 8.514, "b": 5.078, "c": 5.912, "beta": 118.1}, "sites": [["Na", "4i", 0.1982, 0, 0.6461], ["Ti", "2a", 0, 0, 0], ["B", "4i", 0.4315, 0, 0.2154], ["O", "4i", 0.2539, 0, 0.1382], ["O", "8j", 0.0245, 0.2674, 0.2559]], "relaxed_in": "r²SCAN", "starting_structure": "a calculated one from the Alexandria database"}, "values": {"refractive_index_at_long_wavelengths": 1.84, "electronic_permittivity": 3.39, "refractive_index_at_589_nm": 1.89, "refractive_index_at_589_nm_by_polarisation": {"at 16° from c": 1.78, "along b": 1.91, "at 12° from a": 1.98}, "birefringence_at_long_wavelengths": 0.171, "birefringence_at_589_nm": 0.195, "abbe_number": 24, "onset_of_direct_absorption_at_1_per_μm_eV": 4.54, "onset_above_band_gap_eV": 0.43, "onset_of_direct_absorption_at_10_per_μm_eV": 4.71, "direct_absorption_at_589_nm_per_μm": 0, "efficiency_of_an_ideal_solar_cell_0.5_μm_thick_by_direct_absorption_percent": 0.0}, "ground_state": {"method": "r²SCAN", "program": "dft", "energy_above_hull_meV_per_atom": 8, "magnetic_order": "none"}, "notes_on_the_results": {"notes": ["Every transition is moved up by 1.33 eV, which makes the least direct gap 4.11 eV, as in HSE06. That is also its band gap.", "The transition across r²SCAN's least direct gap, at Γ, is forbidden or nearly so: its Kane energy 2|p|²/m is under 0.01 eV. The first transition at that point whose mean Kane energy is 1 eV or more lies 0.60 eV higher.", "Direct absorption that is under 1 per μm, but can still matter in a thick piece, begins at the least direct gap of 4.11 eV.", "Some polarisation reaches 1 per μm at 4.40 eV, and at 4.64 eV all of them do, a spread of 0.24 eV. The first polarisation lies along b and the last perpendicular to the ab plane, 90° apart.", "Up to 11 eV, the mean ε₂, smoothed by 0.1 eV, has peaks of 4.4 at 5.5 eV and 2.2 at 9.3 eV."]}, "run_times": {"this_property": ["HSE06 single point with band energies (11 atoms, 84 k-points, bands at 5 k-points): 11 s on 16 vCPUs (Intel Xeon).", "r²SCAN single point with independent-particle optics (11 atoms, 144 k-points, 36-point k-mesh for the optics, 69 bands, k·p interpolation between the k-points): 35 s on 4 vCPUs (Intel Xeon).", "r²SCAN single point with independent-particle optics (11 atoms, 144 k-points, 1 k-point for the optics, 22 empty bands): 15 s on 4 vCPUs (Intel Xeon).", "Together these used 6.3 vCPU-minutes."]}}